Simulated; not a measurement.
{"formula": "C14H12O8Zn2", "space_group": "I4_1/a", "property": "spin–orbit splittings at the band edges", "method": {"name": "r²SCAN with spin–orbit coupling", "program": "dft", "known_error": "In our tests on 11 semiconductors with no atom heavier than tellurium, r²SCAN's split-off energies were typically 5% under the measured ones (in Carrier and Wei, arXiv:cond-mat/0403409), while its gaps are usually too narrow, and its spin splittings have had only one test against measurement (Sakano et al., arXiv:1205.3005)."}, "notes": ["The bands, and so the gap, were made self-consistent with spin–orbit coupling, with no atom moved.", "The crystal has an inversion, which with time reversal keeps every level twofold, so no band's spins are split.", "Coordinates of k are in the reciprocal axes of the conventional cell.", "The remaining notes are on the crystal's structure and ground state.", "The gap in r²SCAN+rVV10 is typically 20 to 30% too narrow, by our tests."], "values": {"r²SCAN_gap_without_the_coupling_eV": 4.79, "r²SCAN_gap_with_the_coupling_eV": 4.79, "valence_top_at": "near k = (0.21, 0.42, 0.96)", "conduction_bottom_at": "Γ", "valence_spin_splitting_meV": 0, "valence_spin_splitting_coefficient_α_eV_Å": 0, "conduction_spin_splitting_meV": 0, "conduction_spin_splitting_coefficient_α_eV_Å": 0}, "structure": {"origin_choice": 2, "cell": {"a": 7.315, "c": 24.635}, "sites": [["Zn", "8e", 0, 0.25, 0.0304], ["H", "16f", 0.0462, 0.0881, 0.4005], ["H", "16f", 0.0747, 0.3447, 0.5269], ["H", "16f", 0.1248, 0.4316, 0.3499], ["C", "8e", 0, 0.25, 0.5531], ["C", "16f", 0.0292, 0.0091, 0.6249], ["C", "16f", 0.106, 0.3844, 0.661], ["C", "16f", 0.2052, 0.0257, 0.305], ["O", "16f", 0.1404, 0.0681, 0.2591], ["O", "16f", 0.1516, 0.4055, 0.1751]], "relaxed_in": "r²SCAN+rVV10", "starting_structure": "a measured one from the Crystallography Open Database"}, "ground_state": {"method": "r²SCAN+rVV10", "program": "dft", "energy_above_hull_meV_per_atom": 132, "magnetic_order": "none"}, "notes_on_the_results": {"notes": ["Without the coupling, neither edge is a threefold level that lies clear of the other bands, so no split-off energy is given."]}, "run_times": {"this_property": ["r²SCAN single point, 2 runs (72 atoms): 6 s (25 k-points) and 11 s (75 k-points) on 16 vCPUs (AMD EPYC).", "r²SCAN single point with band energies, 2 runs (72 atoms, 25 k-points): 10 s (bands at 17 k-points) and 14 s (bands at 36 k-points) on 16 vCPUs (AMD EPYC).", "r²SCAN+SOC single point with band energies (72 atoms, 25 k-points, with a search for the band edges over many further k-points): 67 s on 16 vCPUs (AMD EPYC).", "Together these used 29 vCPU-minutes."]}}